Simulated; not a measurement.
{"formula": "NaCrSi2O6", "space_group": "C2/c", "property": "the elastic constants, and the bulk, shear and Young's moduli", "method": {"name": "small strains, starting from the crystal as relaxed in r²SCAN+U (U = 1 eV on Cr)", "program": "our DFT code", "run_in": "r²SCAN+U", "as_run": ["Our DFT code strained the relaxed crystal, in r²SCAN+U."], "in_general": "The cell is strained slightly along each independent direction, its atoms are relaxed, and the elastic constants are read from the stresses, in the ground state's own method and magnetic order. The moduli are Hill's means for a dense polycrystal at 0 K. They say how a perfect crystal gives at first, and nothing of when it yields or breaks. Our DFT code, VASP or ABINIT gives the forces and stresses, and our own scripts fit the constants to them. Outside our DFT code they also relax the atoms, and they correct VASP's stress for its cutoff."}, "notes": ["Our DFT code strained the relaxed crystal, in r²SCAN+U."], "structure": {"cell": {"a": 9.593, "b": 8.714, "c": 5.28, "beta": 107.68}, "sites": [["Na", "4e", 0, 0.2006, 0.25], ["Cr", "4e", 0, 0.5924, 0.25], ["Si", "8f", 0.2072, 0.0916, 0.7648], ["O", "8f", 0.114, 0.4201, 0.1375], ["O", "8f", 0.1393, 0.2589, 0.6944], ["O", "8f", 0.1467, 0.0097, 0.9899]], "relaxed_in": "r²SCAN+U (U = 1 eV on Cr)", "starting_structure": "a measured one from the Crystallography Open Database"}, "values": {"bulk_modulus_in_GPa": 133, "shear_modulus_in_GPa": 80, "Young's_modulus_in_GPa": 200}, "notes_on_the_results": {"notes": ["Elastic constants in GPa (atoms relaxed under strains of about 1%, x along a and y in the plane of a and b): C₁₁ = 231, C₁₂ = 93.4, C₁₃ = 59.8, C₂₂ = 225, C₂₃ = 72.0, C₃₃ = 305, C₄₄ = 75.1, C₅₅ = 58.3, C₆₆ = 103, C₁₅ = 15.3, C₂₅ = 8.4, C₃₅ = 11.9, C₄₆ = −0.3.", "A polycrystal, by Hill's mean: bulk modulus 133 GPa, shear modulus 80.2 GPa, Young's modulus 200 GPa, Poisson's ratio 0.25."]}, "run_times": {"this_calculation": ["Our DFT code, r²SCAN+U relaxation in a fixed cell for the elastic constants, 9 runs (20 atoms, 90 k-points, spin-polarised): from 23 s (2 steps) to 42 s (5 steps) on 16 vCPUs (AMD EPYC), summing to 4.3 min."]}}